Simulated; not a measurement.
{"formula": "BaCaPt4", "space_group": "F-43m", "property": "Bader charges", "method": {"name": "r²SCAN, with Bader's analysis of the density", "program": "our DFT code", "known_error": "In our tests on over 100 crystals, our DFT code's and VASP's mean charges of an element differed by 0.01 e in the median, and by about 0.3 e at most, in perchlorates, where our DFT code's match a calculation with all the electrons."}, "notes": ["A Bader charge is not an oxidation state: in a salt it's usually smaller, and in an alloy it also counts how the atoms share the space.", "Our own script averages the atoms' charges, and gives any maximum of the density on a bond between two like atoms of a non-metal or metalloid to those atoms.", "Electrons between the atoms, as in an electride, count as an atom's unless the density has a maximum there.", "The values leave out spin–orbit coupling."], "values": {"mean_charges_e": {"Ba": 1.21, "Ca": 1.44, "Pt": -0.66}, "mean_basin_volumes_Å3": {"Ba": 21.6, "Ca": 13.1, "Pt": 21.4}}, "structure": {"cell": {"a": 7.832}, "sites": [["Ba", "4a", 0, 0, 0], ["Ca", "4c", 0.25, 0.25, 0.25], ["Pt", "16e", 0.6245, 0.6245, 0.6245]], "relaxed_in": "r²SCAN", "starting_structure": "a calculated one from the Alexandria database"}, "ground_state": {"method": "r²SCAN", "program": "our DFT code", "energy_above_hull_meV_per_atom": 50, "magnetic_order": "none"}, "run_times": {"this_property": ["Our DFT code, r²SCAN single point with Bader charges (6 atoms, 9×9×9 k-mesh): 9 s on 4 vCPUs (AMD EPYC)."]}}